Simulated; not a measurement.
{"formula": "BaMn3As3", "space_group": "P6_3/m", "property": "electric field gradients and quadrupole couplings", "method": {"name": "r²SCAN", "program": "dft", "known_error": "In our tests on 74 crystals, none a known magnet or with a U, 83 quadrupole couplings lay typically 10% from the measured ones, but small ones can be far off, and in four salts with nearly degenerate d orbitals Fe's Mössbauer splittings were mostly 1.6 to 3 times too large."}, "notes": ["The gradients are for atoms at rest. Vzz is the tensor's principal value of largest size. A coupling is the size of eQVzz/h, for the isotope's tabulated quadrupole moment Q (Stone, IAEA, INDC(NDS)-0833, 2021).", "The gradients are those of the magnetic state, whose order, uneven filling of the orbitals or slight distortion can give a site a gradient or an asymmetry that the structure's symmetry forbids. Where it makes a site's atoms differ, the largest is given. An NQR line leaves out the hyperfine field of that order, which would split it.", "The remaining notes are on the crystal's structure and ground state.", "r²SCAN can give a metal moments that are too large, or that the real one lacks, and can choose the wrong order.", "r²SCAN's large moments on Mn made several metals' volumes over 5% too large in our tests."], "caution": "Some of these results are doubtful; see the notes after them.", "values": {"sites": {"Ba": {"Vzz_1e21_V_per_m2": 3.28, "asymmetry": 0.0, "isotope": "137Ba", "quadrupole_coupling_size_MHz": 18.7, "highest_NQR_line_MHz": 9.35}, "Mn": {"Vzz_1e21_V_per_m2": 2.02, "asymmetry": 0.27, "isotope": "55Mn", "quadrupole_coupling_size_MHz": 16.1, "highest_NQR_line_MHz": 4.76}, "As": {"Vzz_1e21_V_per_m2": -3.22, "asymmetry": 0.85, "Vzz_axis": "at right angles to c", "isotope": "75As", "quadrupole_coupling_size_MHz": 24.2, "highest_NQR_line_MHz": 13.5}}}, "structure": {"cell": {"a": 8.919, "c": 4.495}, "sites": [["Ba", "2c", "1/3", "2/3", 0.25], ["Mn", "6h", 0.0397, 0.2024, 0.25], ["As", "6h", 0.3493, 0.2814, 0.25]], "relaxed_in": "r²SCAN", "starting_structure": "a calculated one from the Alexandria database"}, "ground_state": {"method": "r²SCAN", "program": "dft", "energy_above_hull_meV_per_atom": 108, "magnetic_order": "antiferromagnetic"}, "notes_on_the_results": {"notes": ["By Löwdin's projections, As's p orbital along the axis of Vzz holds 1.36 electrons, and the two across it 1.32 each on average. These counts move charge from anions to cations, so they compare only between sites with like neighbours, and to about 0.03 electron. In our tests an imbalance of under 0.2 electron followed the gradient poorly.", "At Ba and Mn, a coarser mesh of k-points may change the gradient by up to a quarter, or by 0.04 × 10²¹ V/m² where it is small.", "Where the asymmetry is near 1, Vzz's sign and axis say little.", "The remaining notes are on the crystal's structure and ground state.", "The ground state's bands, in r²SCAN, touch or overlap only slightly, and that functional can close a real gap."]}, "run_times": {"this_property": ["r²SCAN single point with electric field gradients, 2 runs (14 atoms, spin-polarised): 68 s (396 k-points) and 95 s (686 k-points) on 16 vCPUs (AMD EPYC).", "r²SCAN single point (14 atoms, 396 k-points, spin-polarised): 87 s on 16 vCPUs (AMD EPYC).", "Together these used 67 vCPU-minutes."]}}